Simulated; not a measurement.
{"formula": "LaMn2Si2B", "space_group": "P4/mmm", "property": "magnetic moments under pressure", "method": {"name": "r²SCAN, from cells of slightly less and more volume with the shape and atoms relaxed, at 0 K", "program": "dft", "known_error": "In our tests of r²SCAN on three strongly magnetic metals, the net moment's fall with pressure was within 12% of the measured one in two of them, but three times too small in YFe₂, and in 29 crystals whose d ln m/d ln V was 1 or more, another meta-GGA found no magnetic order in half, and typically differed by a factor of two in the rest."}, "notes": ["r²SCAN can give V, Cr or Mn moments that are too large, or that the real metal lacks, and may then make it far too soft. In one test, on ten metals in which a third or more of the atoms were of those elements and had at least 1 μB, three bulk moduli were 24 to 43% below the measured ones, and the rest within 18%.", "The remaining notes are on the crystal's structure and ground state.", "r²SCAN can give a metal moments that are too large, or that the real one lacks, and can choose the wrong order."], "caution": "The crystal's structure or ground state is in some doubt; see the notes after the results.", "structure": {"cell": {"a": 4.126, "c": 5.529}, "sites": [["La", "1a", 0, 0, 0], ["Mn", "2e", 0, 0.5, 0.5], ["Si", "2h", 0.5, 0.5, 0.2282], ["B", "1b", 0, 0, 0.5]], "relaxed_in": "r²SCAN", "starting_structure": "a calculated one, made by putting other elements into a structure from the Materials Project or the Crystallography Open Database and relaxing it with the learned potential PET-OMat"}, "values": {"log_moment_slope_with_log_volume": 1.05, "hydrostatic_bulk_modulus_GPa": 109}, "ground_state": {"method": "r²SCAN", "program": "dft", "energy_above_hull_meV_per_atom": 111, "magnetic_order": "ferromagnetic", "kind_of_order_is_decided_in_this_method": false}, "notes_on_the_results": {"notes": ["With 2% less and more volume (steps of 0.02 in ln V), and the shape and atoms relaxed, in the same magnetic order, the pressure changes by +2.24 and −2.10 GPa, which is a bulk modulus of 109 GPa. Each 1% of volume changes a by 0.33% and c by 0.34%.", "The integral of the spin density's size, which is 1.18 μB per atom, changes by −2.16% when squeezed and by +2.03% when stretched, so d ln m/d ln V is 1.05. The net moment changes by −0.083 and +0.067 μB per formula unit.", "The remaining notes are on the crystal's structure and ground state.", "The magnetic order is undecided, since the lowest states are too close to rank with confidence."]}, "run_times": {"this_property": ["r²SCAN relaxation in a fixed cell, 5 runs (6 atoms, 864 k-points, spin-polarised): from 11 s to 15 s (both of those: 3 steps) on 16 vCPUs (AMD EPYC), summing to 62 s."]}}